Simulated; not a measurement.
{"formula": "SrVP", "space_group": "P4/nmm", "property": "altermagnetism and spin splitting", "method": {"name": "r²SCAN+rVV10", "program": "dft", "known_error": "Its classing of a given order agreed with a second analysis for all 137 antiferromagnets in our tests, so it is as sure as the calculated order and structure."}, "notes": ["In the calculated order, spins are opposed in all of the V–V pairs at 2.68 Å and in none at 3.79 Å. The real crystal's pattern can be another."], "caution": "The crystal's structure or ground state is in some doubt; see the notes after the results.", "values": {"is_altermagnet": false, "largest_spin_moment_within_a_sphere_μB": 1.04}, "structure": {"origin_choice": 2, "cell": {"a": 3.79, "c": 9.915}, "sites": [["Sr", "2c", 0.25, 0.25, 0.3045], ["V", "2a", 0.75, 0.25, 0], ["P", "2c", 0.25, 0.25, 0.8454]], "relaxed_in": "r²SCAN+rVV10", "starting_structure": "a calculated one from the Alexandria database"}, "ground_state": {"method": "r²SCAN+rVV10", "program": "dft", "energy_above_hull_meV_per_atom": 103, "magnetic_order": "antiferromagnetic"}, "notes_on_the_results": {"notes": ["It isn't an altermagnet, since an inversion takes one spin's atoms to the other's, which makes the two spins' bands the same at every k-point. None of the orders that were searched is one.", "The remaining notes are on the crystal's structure and ground state.", "Only some starts reach its moments, and DFT often gives such a metal moments that the real one lacks, so this one's may not be real."]}}